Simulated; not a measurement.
{"formula": "LaZr2F11", "space_group": "Ibam", "property": "surface energy and band edges", "of": {"face": "(0 1 1)", "termination": "half a plane of F, with 2 F at 0.38 Å beneath it as cut"}, "method": {"name": "r²SCAN on a slab", "program": "dft"}, "notes": ["The cut leaves half of one plane on each side, and a face that ends in a whole plane can have very different values.", "The cut breaks 5.1 Zr–F (2.04 to 2.10 Å) and 3.4 La–F (2.42 Å) bonds per nm², for the two new faces together.", "The slab is bare and stoichiometric. A learned potential (PET-OMat) chose its cut and starting positions, from which r²SCAN relaxed it, with its middle held.", "The remaining notes are on the crystal's structure and ground state.", "The gap of a halide in r²SCAN is typically 25 to 35% too narrow, by our tests."], "caution": "Some of these results are doubtful; see the notes after them.", "values": {"surface_energy_J_per_m2": null, "ionisation_energy_eV": null, "electron_affinity_eV": null}, "structure": {"cell": {"a": 7.811, "b": 10.144, "c": 11.139}, "sites": [["La", "4a", 0, 0, 0.25], ["Zr", "8j", 0.1317, 0.3195, 0], ["F", "4d", 0.5, 0, 0], ["F", "8j", 0.1306, 0.7197, 0], ["F", "16k", 0.1027, 0.1869, 0.1353], ["F", "16k", 0.2371, 0.0772, 0.3725]], "relaxed_in": "r²SCAN", "starting_structure": "a calculated one from the Materials Project", "slab": {"atoms": 112, "thickness_A": 15.0, "surface_cell": {"a": 8.48, "b": 13.93, "gamma": 84.7}}}, "ground_state": {"method": "r²SCAN", "program": "dft", "energy_above_hull_meV_per_atom": 11, "magnetic_order": "none"}, "notes_on_the_results": {"notes": ["More than 3.5 Å below the face, neighbouring atoms move 0.7 Å against each other as the slab relaxes, so it may no longer be a piece of this crystal. So its figures are unreliable, and none is given as a value."], "on_the_method": {"known_error": "None applies, since it gives no value."}}, "run_times": {"this_property": ["The learned potential PET-OMat, first guess at the structure, which DFT may not use (28 atoms): 9 s on 4 vCPUs (AMD EPYC).", "The learned potential PET-OMat, screening and relaxations of candidate slabs, 5 runs: from 4.2 min (at most 128 atoms, 1 face) to 17 min (at most 128 atoms, 13 faces) on 16 vCPUs (AMD EPYC), summing to 41 min.", "r²SCAN relaxation in a fixed cell, 4 runs (4 k-points, cell with vacuum): from 45 s (84 atoms, 8 steps) to 1.7 min (112 atoms, 10 steps) on 16 vCPUs (AMD EPYC), summing to 5.3 min.", "r²SCAN single point, 13 runs: from 13 s (28 atoms, 28 k-points) to 9.3 min (84 atoms, 49 k-points, cell with vacuum) on 16 vCPUs (AMD EPYC), summing to 26 min.", "r²SCAN single point, 3 runs (28 atoms, 36 k-points): 18 to 35 s each on 4 vCPUs (AMD EPYC), summing to 77 s.", "r²SCAN single point with band energies (140 atoms, 4 k-points, bands at 12 k-points, cell with vacuum): 1.9 min on 16 vCPUs (AMD EPYC).", "r²SCAN single point with band energies, 2 runs (28 atoms, bands at 1 k-point): 12 s (16 k-points) and 14 s (3×3×3 k-mesh) on 4 vCPUs (AMD EPYC).", "HSE06 single point with band energies (28 atoms, 16 k-points, bands at 1 k-point): 20 s on 16 vCPUs (AMD EPYC).", "HSE06 single point (84 atoms, 4 k-points, cell with vacuum): 2.4 min on 16 vCPUs (AMD EPYC).", "Together these used 21 vCPU-hours.", "These runs were for 5 cuts of its faces together."]}}